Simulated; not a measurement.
{"formula": "K2ZnP4O12", "space_group": "Cc", "property": "piezoelectric response", "method": {"name": "r²SCAN, from the Berry phases and stresses of strained cells, the Born charges and the vibrations at Γ, at 0 K", "program": "dft", "known_error": "In our tests of r²SCAN on three crystals like wurtzite, d₃₃ was 2 to 20% from the measured one, and a soft crystal's coefficients, or those whose electrons' and atoms' parts largely cancel, can be much further off."}, "notes": ["The coefficients are the independent ones of one domain, in Voigt's notation, with x along a and y in the plane of a and b. e is for a held strain, and d for a free crystal. Both change sign in the inverted crystal.", "The remaining notes are on the crystal's structure and ground state.", "The gap in r²SCAN is typically 20 to 30% too narrow, by our tests."], "structure": {"cell": {"a": 11.106, "b": 12.519, "c": 7.651, "beta": 102.7}, "sites": [["K", "4a", 0, 0.1261, 0], ["K", "4a", 0.2001, 0.3655, 0.8337], ["Zn", "4a", 0.367, 0.1553, 0.1684], ["P", "4a", 0.0316, 0.1599, 0.494], ["P", "4a", 0.1867, 0.3114, 0.3394], ["P", "4a", 0.2587, 0.0736, 0.7567], ["P", "4a", 0.4795, 0.0765, 0.6011], ["O", "4a", 0.0019, 0.2368, 0.6282], ["O", "4a", 0.0834, 0.2216, 0.3407], ["O", "4a", 0.1016, 0.4115, 0.2581], ["O", "4a", 0.1482, 0.0897, 0.5868], ["O", "4a", 0.2382, 0.142, 0.9075], ["O", "4a", 0.2559, 0.3407, 0.5203], ["O", "4a", 0.2567, 0.2787, 0.2014], ["O", "4a", 0.27, 0.0444, 0.2788], ["O", "4a", 0.3737, 0.1234, 0.6909], ["O", "4a", 0.4379, 0.4161, 0.8983], ["O", "4a", 0.4673, 0.0411, 0.0743], ["O", "4a", 0.4893, 0.1489, 0.4497]], "relaxed_in": "r²SCAN", "starting_structure": "a calculated one from the Materials Project"}, "values": {"largest_longitudinal_e_C_per_m2": 0.27, "largest_longitudinal_d_pC_per_N": 4.6, "largest_shear_d_pC_per_N": 6.5, "size_of_hydrostatic_d_pC_per_N": 2.6, "largest_longitudinal_g_mV_m_per_N": 64.6, "largest_thickness_coupling_k2_percent": 1.3, "largest_shear_thickness_coupling_k2_percent": 1.7, "largest_clamped_film_e31f_C_per_m2": 0.23, "largest_harvesting_figure_GPa": 0.78, "e_C_per_m2": {"e11": -0.01, "e12": 0.05, "e13": 0.11, "e15": -0.01, "e24": 0.06, "e26": -0.11, "e31": 0.05, "e32": 0.0, "e33": -0.17, "e35": 0.15}, "d_pC_per_N": {"d11": -0.9, "d12": 0.6, "d13": 2.1, "d15": -0.2, "d24": 3.0, "d26": -5.1, "d31": 1.6, "d32": -0.5, "d33": -3.0, "d35": 5.5}, "elastic_constants_GPa": {"C11": 113, "C12": 26.6, "C13": 32.1, "C22": 65.0, "C23": 18.1, "C33": 62.0, "C44": 25.0, "C55": 26.6, "C66": 22.3, "C15": -3.9, "C25": 7.4, "C35": -4.9, "C46": 2.3}}, "ground_state": {"method": "r²SCAN", "program": "dft", "energy_above_hull_meV_per_atom": 5, "magnetic_order": "none"}, "notes_on_the_results": {"notes": ["The longitudinal e is largest in size along (x, y, z) = (−0.40, 0.00, 0.92), at −0.27 C/m². Of that, +0.07 comes from the electrons with the atoms held, and −0.34 from the atoms' shifts.", "A plate's most nearly longitudinal thickness vibration has a coupling k² of up to 1.3%, with the plate's normal along (x, y, z) = (−0.31, 0.00, 0.95). Along it, the static permittivity with the cell held is 8.4, and the stiffness against stretching is 72 GPa. A shear thickness vibration's k² is up to 1.7%, with the normal along (x, y, z) = (−0.78, 0.00, 0.62). Its motion is along (x, y, z) = (0.50, 0.00, 0.86), with an e of 0.16 C/m² in size and a stiffness at zero field of 26.1 GPa. The static permittivity along that normal is 6.4.", "In a film that its substrate holds in the plane, the transverse coefficient e₃₁,f, which is the charge on its faces for a stretch in the plane, is up to 0.23 C/m² in size, with the film's normal along (x, y, z) = (−0.28, 0.00, 0.96). With that normal, e₃₁,f is +0.23 C/m² for a stretch along (x, y, z) = (0.96, 0.00, 0.28), against +0.03 for one across that. Of the +0.23, −0.05 comes from the electrons with the atoms held, and +0.28 from the atoms' shifts. The harvesting figure e₃₁,f²/ε is up to 0.78 GPa, with the normal along (x, y, z) = (−0.37, 0.86, 0.35), where e₃₁,f is 0.21 C/m² in size and the film's relative permittivity is 6.2.", "In size, the largest longitudinal d is 4.6 pC/N, along (x, y, z) = (−0.37, 0.00, 0.93). The largest voltage coefficient g of a plate with electrodes on its faces, which is d over the free crystal's permittivity, both along its normal, is 64.6 mV m/N, along (x, y, z) = (−0.46, 0.00, 0.89). The largest shear coefficient of any cut is 6.5 pC/N in size, with the field along (x, y, z) = (0.20, 0.00, 0.98), and the shear in a plane that contains the field. The hydrostatic coefficient, which is the polarisation that an equal pressure on all sides gives, is 2.6 pC/N in size."]}, "run_times": {"this_property": ["r²SCAN DFPT Γ-point phonons, permittivity and Born charges with their ground state (38 atoms, 24 k-points, further k-points of its own for the field's response): 5.0 min on 16 vCPUs (Intel Xeon).", "r²SCAN single point with Berry-phase polarisation, 9 runs (38 atoms, 36 k-points): 20 to 39 s each on 16 vCPUs (Intel Xeon), summing to 4.2 min.", "Together these used 2.5 vCPU-hours."]}}